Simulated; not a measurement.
{"formula": "ThS2", "space_group": "Pnma", "property": "relaxed structure and ground state", "method": {"name": "vdW-DF-cx", "program": "VASP 6.6.1", "in_general": "The crystal is relaxed with density functional theory in VASP, a plane-wave PAW code, using vdW-DF-cx, a nonlocal van der Waals functional, with spin. DFT starts from a learned potential's guess (PET-MAD or PET-OMat) where that lies near the starting structure, and from the starting structure too where the guess goes far. A few collinear magnetic orders are tried wherever a moment survives, and the relaxation keeps the starting symmetry unless such an order lowers it. All this is at 0 K, for perfectly ordered crystals, without zero-point energy, spin–orbit coupling or a Hubbard U. VASP gives the energies, forces and stresses, and our own optimiser moves the atoms and the cell, with the stress corrected for the finite cutoff."}, "notes": ["Thorium has no stable isotope, so this crystal is radioactive."], "structure": {"cell": {"a": 7.217, "b": 4.234, "c": 8.596}, "sites": [["Th", "4c", 0.2487, 0.25, 0.1213], ["S", "4c", 0.3598, 0.25, 0.4312], ["S", "4c", 0.4701, 0.25, 0.8328]], "relaxed_in": "vdW-DF-cx", "starting_structure": "a measured one from the Crystallography Open Database", "before_relaxation": {"space_group": "Pnma", "cell": {"a": 7.267, "b": 4.273, "c": 8.615}, "sites": [["Th", "4c", 0.2474, 0.25, 0.1198], ["S", "4c", 0.3597, 0.25, 0.4302], ["S", "4c", 0.4703, 0.25, 0.8338]]}}, "values": {"volume_Å3_per_atom": 21.89, "density_g_per_cm3": 7.49, "formation_energy_eV_per_atom": -2.122, "band_gap_eV": 0.81, "least_direct_gap_eV": 0.81, "magnetic_order": "none"}, "measured": ["Measured at an unlisted temperature: a = 7.267 Å, b = 4.273 Å and c = 8.615 Å (Zeitschrift für Naturforschung A 39, 778, 1984; COD 7222862). The relaxed volume is 1.8% smaller. In the measured cell, the relaxed fractional coordinates put every atom within 0.02 Å of its measured place."], "notes_on_the_results": {"notes": ["Relaxed ThS₂: space group Pnma, 12 atoms in the primitive cell, 21.89 Å³ per atom, 7.49 g/cm³", "Neighbours: Th has 9 S at 2.78 to 3.21 Å. S1 has 4 Th (1 at 2.78, 2 at 2.79 and 1 at 2.84 Å). S2 has 5 Th (1 at 2.95, 2 at 2.96 and 2 at 3.21 Å).", "Formation energy: −2.122 eV per atom, from fcc Th (space group Fm-3m) and orthorhombic S₈ (space group Fddd).", "Magnetism: no moments survive from a start with parallel spins.", "Band gap (vdW-DF-cx): 0.81 eV, direct, at Γ."]}, "run_times": {"this_calculation": ["VASP, vdW-DF-cx single point, 3 runs (12 atoms): from 54 s (24 k-points, spin-polarised, light settings) to 2.8 min (96 k-points) on 16 vCPUs (AMD EPYC), summing to 6.3 min.", "The learned potential PET-OMat, finite-difference Hessian to precondition DFT's relaxation (12 atoms): 8 s on 4 vCPUs (AMD EPYC).", "VASP, vdW-DF-cx relaxation (12 atoms, 40 k-points, 4 steps): 2.8 min on 16 vCPUs (AMD EPYC).", "VASP, vdW-DF-cx single point with band energies (12 atoms, 72 k-points, bands at 118 k-points): 4.4 min on 16 vCPUs (AMD EPYC).", "Together these used 3.6 vCPU-hours."]}}